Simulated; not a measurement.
{"formula": "Ga2TeSeS", "space_group": "Cc", "property": "infrared spectrum", "method": {"name": "r²SCAN+rVV10, from the harmonic vibrations at Γ and the Born charges, with the response to a field in r²SCAN", "program": "dft", "known_error": "In our tests of r²SCAN on 200 measured infrared and Raman lines of 41 crystals, half of the frequencies were within 1.6% and nine in ten within 7%, soft ones worst, but no intensity was compared with a measurement."}, "notes": ["By symmetry, the optical modes are 13A′ + 14A″, seen in both Raman and infrared spectra.", "Only a few kinds of bond are examined in naming a mode's motion, so it may also stretch others.", "The lines are at their harmonic, transverse frequencies. Stability away from Γ wasn't calculated. Intensities are areas, averaged over directions and for a mole of the formula as it's written. A relative one has the largest as 100. Brackets give the direction of the field that is absorbed. Only the main shares of the kinetic energy are given.", "The values leave out spin–orbit coupling.", "The remaining notes are on the crystal's structure and ground state.", "The gap in r²SCAN+rVV10 is typically 20 to 30% too narrow, by our tests."], "structure": {"cell": {"a": 11.7, "b": 6.903, "c": 7.631, "beta": 121.27}, "sites": [["Ga", "4a", 0, 0.0535, 0], ["Ga", "4a", 0.1623, 0.386, 0.5061], ["Te", "4a", 0.0105, 0.4183, 0.1072], ["Se", "4a", 0.3606, 0.412, 0.1233], ["S", "4a", 0.1977, 0.0896, 0.6377]], "relaxed_in": "r²SCAN+rVV10", "starting_structure": "a calculated one from the Open Quantum Materials Database"}, "values": {"infrared_active_lines": 27, "strongest_line_cm-1": 383, "its_intensity_km_per_mol": 280, "total_intensity_km_per_mol": 1198, "highest_polar_longitudinal_frequency_cm-1": 405, "lines": [{"frequency_cm-1": 51, "symmetry": "A′ (⊥ b)", "relative_intensity": 0, "raman_active": true, "kinetic_energy": "Ga 38%, Te 32%, S 17%"}, {"frequency_cm-1": 52, "symmetry": "A″ (∥ b)", "relative_intensity": 0, "raman_active": true, "kinetic_energy": "Te 43%, Ga 31%"}, {"frequency_cm-1": 73, "symmetry": "A″ (∥ b)", "relative_intensity": 0, "raman_active": true, "kinetic_energy": "Te 43%, Ga 41%"}, {"frequency_cm-1": 75, "symmetry": "A′ (⊥ b)", "relative_intensity": 3, "raman_active": true, "kinetic_energy": "Ga 43%, Se 22%, Te 20%"}, {"frequency_cm-1": 82, "symmetry": "A″ (∥ b)", "relative_intensity": 3, "raman_active": true, "kinetic_energy": "S 33%, Ga 31%, Se 28%"}, {"frequency_cm-1": 86, "symmetry": "A′ (⊥ b)", "relative_intensity": 12, "raman_active": true, "kinetic_energy": "S 40%, Ga 24%, Te 18%"}, {"frequency_cm-1": 95, "symmetry": "A′ (⊥ b)", "relative_intensity": 1, "raman_active": true, "kinetic_energy": "Te 29%, Ga 28%, Se 27%"}, {"frequency_cm-1": 104, "symmetry": "A″ (∥ b)", "relative_intensity": 0, "raman_active": true, "kinetic_energy": "Ga 51%, Te 30%"}, {"frequency_cm-1": 110, "symmetry": "A′ (⊥ b)", "relative_intensity": 6, "raman_active": true, "kinetic_energy": "Se 29%, Ga 28%, S 22%"}, {"frequency_cm-1": 119, "symmetry": "A″ (∥ b)", "relative_intensity": 0, "raman_active": true, "kinetic_energy": "S 53%, Se 27%"}, {"frequency_cm-1": 127, "symmetry": "A″ (∥ b)", "relative_intensity": 5, "raman_active": true, "kinetic_energy": "Ga 41%, Te 21%, S 19%"}, {"frequency_cm-1": 161, "symmetry": "A′ (⊥ b)", "relative_intensity": 9, "raman_active": true, "kinetic_energy": "Ga 45%, Te 26%, S 19%"}, {"frequency_cm-1": 185, "symmetry": "A″ (∥ b)", "relative_intensity": 12, "raman_active": true, "kinetic_energy": "Te 50%, Ga 39%"}, {"frequency_cm-1": 187, "symmetry": "A′ (⊥ b)", "relative_intensity": 52, "raman_active": true, "kinetic_energy": "Ga 54%, Te 38%"}, {"frequency_cm-1": 191, "symmetry": "A″ (∥ b)", "relative_intensity": 28, "raman_active": true, "kinetic_energy": "Ga 53%, Te 40%"}, {"frequency_cm-1": 193, "symmetry": "A′ (⊥ b)", "relative_intensity": 8, "raman_active": true, "kinetic_energy": "Ga 48%, Te 37%"}, {"frequency_cm-1": 197, "symmetry": "A″ (∥ b)", "relative_intensity": 0, "raman_active": true, "kinetic_energy": "Se 54%, Ga 37%"}, {"frequency_cm-1": 206, "symmetry": "A′ (⊥ b)", "relative_intensity": 16, "raman_active": true, "kinetic_energy": "Ga 50%, Se 39%"}, {"frequency_cm-1": 207, "symmetry": "A″ (∥ b)", "relative_intensity": 6, "raman_active": true, "kinetic_energy": "Ga 49%, Se 39%"}, {"frequency_cm-1": 214, "symmetry": "A′ (⊥ b)", "relative_intensity": 33, "raman_active": true, "kinetic_energy": "Ga 54%, Se 41%"}, {"frequency_cm-1": 218, "symmetry": "A″ (∥ b)", "relative_intensity": 0, "raman_active": true, "kinetic_energy": "Ga 54%, Se 44%"}, {"frequency_cm-1": 227, "symmetry": "A″ (∥ b)", "relative_intensity": 0, "raman_active": true, "kinetic_energy": "Ga 69%, Se 25%"}, {"frequency_cm-1": 228, "symmetry": "A′ (⊥ b)", "relative_intensity": 52, "raman_active": true, "kinetic_energy": "Ga 52%, Se 45%"}, {"frequency_cm-1": 359, "symmetry": "A″ (∥ b)", "relative_intensity": 7, "raman_active": true, "kinetic_energy": "S 64%, Ga 35%", "motion": "stretches Ga–S"}, {"frequency_cm-1": 363, "symmetry": "A′ (⊥ b)", "relative_intensity": 31, "raman_active": true, "kinetic_energy": "S 62%, Ga 38%", "motion": "stretches Ga–S"}, {"frequency_cm-1": 382, "symmetry": "A′ (⊥ b)", "relative_intensity": 42, "raman_active": true, "kinetic_energy": "S 77%, Ga 23%", "motion": "stretches Ga–S"}, {"frequency_cm-1": 383, "symmetry": "A″ (∥ b)", "relative_intensity": 100, "raman_active": true, "kinetic_energy": "S 77%, Ga 23%", "motion": "stretches Ga–S"}]}, "ground_state": {"method": "r²SCAN+rVV10", "program": "dft", "energy_above_hull_meV_per_atom": 37, "magnetic_order": "none"}, "notes_on_the_results": {"notes": ["The Born charges, as means over directions and each element's atoms, are 2.61 for Ga, −1.36 for Te, −1.91 for Se and −1.95 for S. A line's dipole needn't follow from the mean Born charges, since their principal values run from −1.92 to −0.42 for Te, from −2.53 to −1.02 for Se and from −2.94 to −1.20 for S."]}, "run_times": {"this_property": ["r²SCAN+rVV10 finite-difference Γ-point phonons with their ground state (10 atoms, 60 k-points): 1.9 min on 16 vCPUs (AMD EPYC).", "r²SCAN DFPT permittivity and Born charges with their ground state (10 atoms, 60 k-points, further k-points of its own for the field's response): 32 s on 16 vCPUs (AMD EPYC).", "Together these used 38 vCPU-minutes."]}}